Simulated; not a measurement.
{"formula": "Ba4Fe2WMoO12", "space_group": "C2", "property": "effective masses", "method": {"name": "r²SCAN+U without spin–orbit coupling or phonons, as the bare bands' conductivity masses, averaged over each edge's carriers at 300 K", "program": "The DFT code and BoltzTraP2 26.3.1"}, "notes": ["A carrier's mass is the harmonic mean over directions.", "The distance to the next band is the least at one k-point, among the states within 0.1 eV of the edge.", "The moments are held in their order, which a real crystal may have lost at 300 K. Another order, even of nearly the same energy, can halve or double a heavy mass.", "Values are capped at 50 mₑ. A heavier mass is only rough, and the interpolation's noise can make it far too light.", "The calculated cell is nearly 4 copies of a smaller one. That folds the bands, so the next band can be the same one, brought from another wavevector.", "These masses can depend strongly on the U, and with the same U two codes differed by a quarter in one of our tests. Real carriers in such a crystal may hop as small polarons, which are left out.", "The remaining notes are on the crystal's structure and ground state.", "In our tests on oxides, the gap in r²SCAN with a U missed measured ones by 0.5 eV on average, and was about as often too wide as too narrow.", "r²SCAN+U can choose the wrong magnetic order, or give one to a crystal that really has none.", "With a U, an order of the d orbitals can distort a crystal far more than it really does."], "caution": "Some of these results are doubtful; see the notes after them.", "structure": {"cell": {"a": 10.036, "b": 5.736, "c": 10.038, "beta": 110.34}, "sites": [["Ba", "4c", 0.1253, 0, 0.3761], ["Ba", "4c", 0.1248, 0.4944, 0.874], ["Fe", "4c", 0.2499, 0.4974, 0.2505], ["W", "2a", 0, 0.9923, 0], ["Mo", "2b", 0, 0.5016, 0.5], ["O", "4c", 0.1164, 0.5069, 0.3829], ["O", "4c", 0.1167, 0.988, 0.8831], ["O", "4c", 0.1185, 0.2245, 0.1185], ["O", "4c", 0.1187, 0.2706, 0.6182], ["O", "4c", 0.1201, 0.747, 0.6195], ["O", "4c", 0.1199, 0.7485, 0.1195]], "relaxed_in": "r²SCAN+U (U = 2.5 eV on Fe, 3 eV on W and 2.7 eV on Mo)", "starting_structure": "a calculated one from the Alexandria database"}, "values": {"electron_mass_mₑ": 2.0, "electron_masses_by_direction_mₑ": {"along b": 0.95, "at 18° from the normal to the bc plane": 2.8, "at 18° from c": 8.3}, "electron_density_of_states_mass_mₑ": 2.4, "effective_density_of_conduction_states_at_300_K_per_cm3": 9.1e+19, "distance_to_the_next_conduction_band_of_its_spin_eV": 0.03, "hole_mass_mₑ": 18, "hole_masses_by_direction_mₑ": {"along c": 9.2, "along b": 20, "normal to the bc plane": "over 50"}, "hole_density_of_states_mass_mₑ": 21, "effective_density_of_valence_states_at_300_K_per_cm3": 2.5e+21, "distance_to_the_next_valence_band_of_its_spin_eV": 0.0}, "ground_state": {"method": "r²SCAN+U", "program": "dft", "energy_above_hull_meV_per_atom": 0, "magnetic_order": "antiferromagnetic"}, "notes_on_the_results": {"notes": ["Holes: 9.24 mₑ along c, 20.4 along b and 120 normal to the bc plane, with a harmonic mean of 18.1. Their density-of-states mass, with all bands and valleys, is 21.2 mₑ. Two bands of one spin meet at the edge, to within 5 meV.", "The remaining notes are on the crystal's structure and ground state.", "The crystal's relaxation began in space group R-3m with 20 atoms in the primitive cell, and didn't keep that symmetry."], "on_the_method": {"known_error": "We have no test on magnets or on bands as narrow as its holes', whose masses depend strongly on the functional and the U, and whose real carriers often hop as small polarons."}}, "run_times": {"this_property": ["r²SCAN+U single point with band energies, 6 runs (40 atoms, 80 k-points, spin-polarised): from 61 s (bands at 1 k-point) to 7.8 min (bands at 320 k-points) on 16 vCPUs (AMD EPYC), summing to 28 min.", "BoltzTraP2, band interpolation and Boltzmann transport (40 atoms, 16 bands, 483 irreducible k-points): 9 s on 4 vCPUs (AMD EPYC).", "Together these used 7.6 vCPU-hours."]}}